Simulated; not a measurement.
{"formula": "La2InSn8", "space_group": "P4/mmm", "property": "relaxed structure and formation energy", "method": {"name": "r²SCAN", "program": "dft", "known_error": "On alloys and other crystals with few anions or none in our tests, it missed measured formation enthalpies by 0.05 eV per atom and volumes by 1.5% on average. Its competing phases and elements may have used any of our builds. Put on one zero, their energies agreed within 0.13 meV per atom in nine of ten, but about one magnetic run in fifty ended in another state."}, "notes": ["A learned potential took the relaxation's first steps, and DFT finished it. No distortion of lower symmetry was looked for, except any that an order of spins or orbitals brings, so the crystal may be unstable against one.", "The values with spin–orbit coupling rest on a further run, with no atom moved. All the others leave it out.", "The hull is built from a list of measured and predicted phases of these elements, in the same method. Most of those were relaxed by a learned potential and then loosely by DFT, which in a few left the potential's cell as it was.", "The states at the Fermi level are averaged over about 0.1 eV.", "A label such as Sn1 counts that element's sites, in the structure's order.", "The formation energy is relative to double hcp La, tetragonal In and grey Sn.", "Our list of phases has no other structure of this formula, so none was compared.", "r²SCAN puts grey tin, the reference for Sn, about 0.1 eV per atom too far below white tin, the metal (against the real difference in Mehl et al., arXiv:2010.07168). So a metal's formation energy can be about 0.1 eV too high for each Sn atom, as our fit to measured intermetallics also finds, with a wide scatter. That changes its energy above the hull only where elemental Sn is a competing phase."], "structure": {"cell": {"a": 4.65, "c": 14.713}, "sites": [["La", "2g", 0, 0, 0.3381], ["In", "1a", 0, 0, 0], ["Sn", "2e", 0, 0.5, 0.5], ["Sn", "2h", 0.5, 0.5, 0.3147], ["Sn", "4i", 0, 0.5, 0.1533]], "relaxed_in": "r²SCAN", "before_relaxation": {"source": "a calculated one from the Alexandria database", "space_group": "P4/mmm", "cell": {"a": 4.655, "c": 14.808}, "sites": [["La", "2g", 0, 0, 0.3384], ["In", "1a", 0, 0, 0], ["Sn", "2e", 0, 0.5, 0.5], ["Sn", "2h", 0.5, 0.5, 0.3195], ["Sn", "4i", 0, 0.5, 0.1558]]}}, "values": {"formation_energy_eV_per_atom": -0.336, "energy_above_hull_meV_per_atom": 88, "cohesive_energy_eV_per_atom": 3.64, "band_gap_eV": 0.0, "states_at_fermi_level_per_eV_per_atom": 0.52, "unenhanced_sommerfeld_coefficient_mJ_per_K2_per_mol_of_atoms": 1.23, "density_g_per_cm3": 7.01, "volume_Å3_per_atom": 28.92, "magnetic_order": "none", "formation_energy_with_spin_orbit_eV_per_atom": -0.336, "band_gap_with_spin_orbit_eV": 0.0, "states_at_fermi_level_with_spin_orbit_per_eV_per_atom": 0.52, "dimensions_of_bonding": 3, "is_polar": false, "nearest_neighbours_Å": {"In–Sn": 3.24, "Sn–Sn": 3.29, "La–Sn": 3.31}, "neighbours": {"La": "12 Sn (4 at 3.31, 4 at 3.33 and 4 at 3.58 Å) [cuboctahedron]", "In": "8 Sn at 3.24 Å [distorted cube]", "Sn1": "8 Sn (4 at 3.29 and 4 at 3.58 Å) and 4 La at 3.33 Å", "Sn2": "4 La at 3.31 Å and 8 Sn (4 at 3.32 and 4 at 3.58 Å) [cuboctahedron]", "Sn3": "2 In at 3.24 Å, 6 Sn (4 at 3.29 and 2 at 3.32 Å) and 2 La at 3.58 Å"}, "lowest_mixture_of_other_formulas": [{"formula": "La2InSn5", "space_group": "Pbam", "share_of_atoms": 0.727, "formation_energy_eV_per_atom": -0.582, "structure_is_by_analogy": true}, {"formula": "Sn", "share_of_atoms": 0.273}], "energy_above_that_mixture_meV_per_atom": 88}, "notes_on_the_results": {"notes": ["No moments survive from a start with parallel spins."]}, "run_times": {"relaxation_and_ground_state": ["The learned potential PET-MAD, first guess at the structure, which DFT may not use (11 atoms): 17 s on 4 vCPUs (AMD EPYC).", "r²SCAN single point, 4 runs (11 atoms): from 10 s (128 k-points, light settings) to 18 s (128 k-points, spin-polarised, light settings) on 4 vCPUs (AMD EPYC), summing to 55 s.", "r²SCAN relaxation (11 atoms, 128 k-points, 5 steps): 12 s on 16 vCPUs (AMD EPYC).", "r²SCAN single point with band energies (11 atoms, 144 k-points, bands at 85 k-points): 10 s on 16 vCPUs (AMD EPYC).", "r²SCAN single point with density of states (11 atoms, 98 k-points, 784-point k-mesh for the density of states): 15 s on 16 vCPUs (AMD EPYC).", "r²SCAN+SOC single point with density of states (11 atoms, 98 k-points, 784-point k-mesh for the density of states): 37 s on 16 vCPUs (AMD EPYC).", "Together these used 25 vCPU-minutes."]}}